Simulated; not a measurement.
{"formula": "Ra4AmO5", "space_group": "I4", "property": "electric field gradients and quadrupole couplings", "method": {"name": "r²SCAN", "program": "dft", "known_error": "In our tests on 74 crystals, none a known magnet or with a U, 83 quadrupole couplings lay typically 10% from the measured ones, but small ones can be far off, and in four salts with nearly degenerate d orbitals Fe's Mössbauer splittings were mostly 1.6 to 3 times too large."}, "notes": ["The gradients are for atoms at rest. Vzz is the tensor's principal value of largest size. A coupling is the size of eQVzz/h, for the isotope's tabulated quadrupole moment Q (Stone, IAEA, INDC(NDS)-0833, 2021). A site's number counts its element's sites in the structure's order.", "Spin–orbit coupling is left out, which can move the gradients at and beside Am. In our tests it moved some heavy elements' by next to nothing, and Bi's in Bi₂Se₃ by over half.", "We haven't compared a gradient at Ra with measurement, so the known error doesn't cover it.", "The gradients are those of the magnetic state, whose order, uneven filling of the orbitals or slight distortion can give a site a gradient or an asymmetry that the structure's symmetry forbids. Where it makes a site's atoms differ, the largest is given. An NQR line leaves out the hyperfine field of that order, which would split it.", "The remaining notes are on the crystal's structure and ground state.", "Nearly all the compounds of Am and Ra from which the hull is built are copies of like elements' compounds, so a missing competing phase is likelier than usual.", "A partly filled 5f shell has several states in r²SCAN, and a calculation can end in one that is up to 0.1 eV per atom above the lowest, with another gap and another ranking of the magnetic orders. In our tests, r²SCAN's volumes for metals with moments on americium ran from 4 to 15% too large. In our tests against measurement, r²SCAN bound trivalent americium too weakly, by about 0.8 eV for each Am atom, and tetravalent by 0.4. So it can make americium divalent where it really isn't.", "The ground state's moments on americium are the spins alone, without the orbital moments that spin–orbit coupling brings. In trivalent americium, the usual kind, the orbital moment cancels the spin, so americium may really have no moment.", "DFT can miss strong correlation in the 5f bands of americium, so the real states at the Fermi level may be quite different.", "Without a U, r²SCAN can turn an insulating oxide or halide with moments into a metal.", "r²SCAN can give a metal moments that are too large, or that the real one lacks, and can choose the wrong order."], "caution": "Some of these results are doubtful; see the notes after them.", "values": {"sites": {"Ra": {"Vzz_1e21_V_per_m2": -16.3, "asymmetry": 0.55}, "Am": {"Vzz_1e21_V_per_m2": null}, "O1": {"Vzz_1e21_V_per_m2": 0.27, "asymmetry": 0.0, "Vzz_axis": "along c (towards a neighbouring Am)", "isotope": "17O", "quadrupole_coupling_size_MHz": 0.165, "highest_NQR_line_MHz": 0.05}, "O2": {"Vzz_1e21_V_per_m2": -1.46, "asymmetry": 0.68, "Vzz_axis": "at right angles to c (towards a neighbouring Ra)", "isotope": "17O", "quadrupole_coupling_size_MHz": 0.905, "highest_NQR_line_MHz": 0.252}}}, "structure": {"cell": {"a": 8.731, "c": 5.833}, "sites": [["Ra", "8c", 0.104, 0.2974, 0], ["Am", "2a", 0, 0, 0.4832], ["O", "2a", 0, 0, 0.1043], ["O", "8c", 0.0909, 0.2764, 0.5241]], "relaxed_in": "r²SCAN", "starting_structure": "a guess, made by putting other elements into another crystal's structure, with its cell estimated from like compounds, by learned potentials and a fit to DFT's volumes"}, "ground_state": {"method": "r²SCAN", "program": "dft", "energy_above_hull_meV_per_atom": 32, "magnetic_order": "antiferromagnetic"}, "notes_on_the_results": {"notes": ["In 10²¹ V/m², Vzz comes out as +35.4 (asymmetry 0.00) at Am. That isn't given as a value, since the f shell may be partly filled, and this calculation can't be relied on for which of its orbitals are filled.", "By Löwdin's projections, O1's p orbital along the axis of Vzz holds 1.63 electrons, and the two across it 1.65 each on average; O2's p orbital along the axis of Vzz holds 1.67 electrons, and the two across it 1.65 each on average. These counts move charge from anions to cations, so they compare only between sites with like neighbours, and to about 0.03 electron. In our tests an imbalance of under 0.2 electron followed the gradient poorly.", "At Ra, a coarser mesh of k-points may change the gradient by up to a quarter, or by 0.04 × 10²¹ V/m² where it is small.", "The remaining notes are on the crystal's structure and ground state.", "Spin–orbit coupling takes the ground state's density of states at the Fermi level from 0.14 to 0.00 per eV per atom."]}, "run_times": {"this_property": ["r²SCAN single point with electric field gradients, 2 runs (20 atoms, spin-polarised): 68 s (192 k-points) and 1.9 min (432 k-points) on 16 vCPUs (Intel Xeon).", "r²SCAN single point (20 atoms, 192 k-points, spin-polarised): 71 s on 16 vCPUs (Intel Xeon).", "Together these used 67 vCPU-minutes."]}}